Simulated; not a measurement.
{"material": "amorphous Si₃₉Ti₃₁Nb₃₀ oxide", "nominal_atomic_percent": {"Nb": 9.52, "O": 68.25, "Si": 12.38, "Ti": 9.84}, "how_its_cells_were_made": "The learned potential PET-MAD-S 1.6 cooled 6 melts of about 103 atoms (starting temperature 3700 to 4300 K) at 81 to 95 K/ps, with its pressure corrected to DFT's, to 45% of their starting temperature, and then to 300 K in a few ps. VASP, in r²SCAN+rVV10 without spin, then relaxed each glass's atoms and volume at 0 K. Springs kept the hot anions from pairing. So fast a quench leaves more disorder than a real glass has, and the composition may really crystallise or unmix.", "cells": 6, "density": {"method": "The volume that VASP's r²SCAN+rVV10 gave after the learned potential's quench.", "known_error": "It was 4% from the measured density (root mean square) in 45 oxide glasses and dense films.", "g_per_cm3": 3.27}, "thermal_conductivity": {"method": "Calculated by the harmonic theory of Allen and Feldman, in r²SCAN+rVV10 without spin, by our plane-wave PAW DFT code. That relaxed each cell's atoms again at its volume, to 0.003 eV/Å, and found its force constants by perturbation theory, at 500 eV and Γ. They were interpolated to 4×4×4 wavevectors, with the long-ranged forces of the Born charges. A mode's diffusivity sums its couplings to the others by the heat flux, and we gave that sum's delta function a Gaussian's standard deviation of 1.2 to 1.3 meV, which is four spacings of the lower half of the modes. The modes have Bose–Einstein statistics, and the structure is frozen at every temperature. Anharmonicity, the long free paths of sound waves, any electrons' heat and a film's interfaces are left out.", "known_error": "It usually reads low, and it failed its check on films. For about 55 bulk oxide glasses at room temperature, it gave a median 0.8 of the measured value, and 0.65 to 1.1 for eight in ten. About a quarter of those were measured as diffusivities, which we multiplied by our own heat capacities. For 19 oxide and nitride films the median was 0.8 too, but that range was 0.5 to 1.6, and it predicted the changes between one laboratory's films no better than assuming none. In–Zn and In–Ga–Zn oxides read 0.45 to 0.75, and no oxide of Hf or Zr could be checked. Other temperatures are nearly unchecked, and the cold values can be much lower still, as Si₃N₄'s was at 100 K.", "numerical_tests": "In tests on three to fourteen oxide cells each, other k-points, a higher cutoff or HSE06 moved the value at 300 K by under 2%. Twice the atoms moved Al₂O₃'s by 2%, and SiO₂'s by −1 ± 8%. VASP's force constants, with our own sum, agreed within 3% in two cells.", "cautions": ["Some of these results are doubtful; see the notes after them."], "at_300_k_w_per_m_k": 0.824, "its_standard_error_over_the_cells": 0.02, "by_cell_at_300_k_w_per_m_k": {"1": 0.865, "2": 0.807, "3": 0.853, "4": 0.746, "5": 0.83, "6": 0.843}, "thermal_diffusivity_at_300_k_mm2_per_s": 0.419, "by_temperature_w_per_m_k": {"100 K": 0.426, "150 K": 0.578, "200 K": 0.685, "250 K": 0.764, "300 K": 0.824, "400 K": 0.905, "500 K": 0.955, "600 K": 0.987}, "notes_on_the_results": {"cautions": ["In cell 1, some interpolated modes away from Γ are imaginary, and are left out."]}}, "minimum_thermal_conductivity": {"method": "Cahill and Pohl's formula, for comparison, with the speeds of sound from Voigt's averages of VASP's r²SCAN+rVV10 elastic constants. For those a learned potential proposed how the ions follow a strain.", "known_error": "For about 75 oxides and nitrides, the value at 300 K was a median 1.0 times the measured one, and 0.7 to 1.6 for eight in ten. Such cells' Young's moduli average about a fifth under the measured ones, so the speeds are probably a tenth low.", "longitudinal_and_transverse_speeds_km_per_s": [4.91, 2.91], "at_300_k_w_per_m_k": 0.92, "at_high_temperature_w_per_m_k": 1.0}, "thermodynamics": {"method": "Our harmonic sums over the same r²SCAN+rVV10 modes of our DFT code, at constant volume.", "known_error": "They weren't checked against measurements. They leave out anharmonicity, expansion, the glass transition and the configurational entropy.", "heat_capacity_j_per_g_k": {"100 K": 0.233, "150 K": 0.359, "200 K": 0.459, "250 K": 0.539, "300 K": 0.602, "400 K": 0.691, "500 K": 0.747, "600 K": 0.783}, "vibrational_entropy_at_300_k_j_per_k_and_mole_of_atoms": 17.1, "zero_point_energy_mev_per_atom": 85.0}, "vibrations": {"method": "Our sums over the same harmonic r²SCAN+rVV10 modes and Allen–Feldman diffusivities of our DFT code, with the cells pooled. A participation ratio is 1 where all atoms share a mode's energy equally.", "known_error": "They weren't checked against measurements. In four cells of various glasses, VASP's wavenumbers agreed within about 5 cm⁻¹ (root mean square). So small a cell describes the lowest band poorly, and overstates a localised mode's participation ratio.", "columns": ["per cent of the modes", "their mean diffusivity in mm²/s", "per cent of the conductivity at 300 K", "their mean participation ratio at Γ", "per cent of the infrared intensity at Γ, by the Born charges of every cell"], "by_wavenumber_per_cm": {"0 to 100": [7.5, 0.775, 20.4, 0.39, 0.3], "100 to 200": [14.5, 0.571, 27.8, 0.46, 1.9], "200 to 300": [15.5, 0.419, 20.3, 0.44, 6.1], "300 to 400": [14.5, 0.314, 12.9, 0.43, 10.9], "400 to 500": [10.7, 0.236, 6.2, 0.34, 12.4], "500 to 600": [7.9, 0.251, 4.1, 0.27, 11.4], "600 to 700": [7.6, 0.254, 3.2, 0.24, 14.2], "700 to 800": [5.3, 0.281, 2.0, 0.22, 10.5], "800 to 900": [4.9, 0.266, 1.4, 0.18, 10.8], "900 to 1000": [4.7, 0.254, 0.9, 0.17, 11.0], "1000 to 1100": [4.3, 0.265, 0.7, 0.14, 6.7], "1100 to 1200": [2.0, 0.179, 0.2, 0.06, 3.3], "1200 to 1300": [0.5, 0.041, 0.0, 0.04, 0.6]}}, "dielectric_response": {"method": "Perturbation theory in r²SCAN+rVV10 by our DFT code, on a shifted 2×2×2 mesh, with the ions' part from the harmonic modes at Γ. One soft mode can dominate that part in a cell, so these are medians over every cell.", "known_error": "These weren't themselves checked against measurements. In 356 oxide cells both constants were a median 2% above those of a method in VASP, whose static constant erred by about 25% against measured oxides. That one was 1.6 to 1.8 times too high for five of nine films with much La or Zr, and only 0.4 to 0.6 of the four highest measured constants, those of Nb₂O₅, SrTa₂O₆, LaLuO₃ and a bismuth borate.", "electronic_dielectric_constant": 3.48, "static_dielectric_constant": 11.6, "mean_born_charges_e": {"Nb": 5.7, "O": -2.15, "Si": 3.86, "Ti": 4.57}}, "run_times": ["r²SCAN+rVV10 relaxation, perturbation theory with a field and Allen–Feldman sums in our DFT code, 6 runs (101 to 104 atoms): 498 to 706 s each on 16 vCPUs (AMD EPYC)."]}